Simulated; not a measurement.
{"formula": "C11H11NO4S", "space_group": "P-1", "property": "relaxed structure and formation energy", "method": {"name": "r²SCAN+rVV10", "program": "dft", "known_error": "On molecular and organic crystals with hydrogen in our tests, none with a Hubbard U, it put 14 formation energies 0.1 eV per atom below their measured enthalpies, and made volumes 5% too small, on average. Its competing phases and elements may have used any of our builds. Put on one zero, their energies agreed within 0.13 meV per atom in nine of ten, but about one magnetic run in fifty ended in another state."}, "notes": ["The hull is built from a list of measured and predicted phases of these elements, in the same method. Most of those were relaxed by a learned potential and then loosely by DFT, which in a few left the potential's cell as it was.", "The formation energy leaves out zero-point energy, which matters with so much hydrogen.", "The cohesive energy is relative to free atoms, and not to free molecules.", "An organic compound can lie far above the hull and still keep, since its bonds change only over high barriers.", "The groups are judged by their atoms' distances, and leave out bonds to metals.", "A label such as C1 counts that element's sites, in the structure's order.", "The formation energy is relative to graphite, H₂ molecules, O₂ molecules, N₂ molecules and orthorhombic S₈.", "Our list of phases has no other structure of this formula, so none was compared.", "In a crystal of molecules, the gap in r²SCAN+rVV10 was typically 35 to 45% narrower than by G₀W₀ in our tests."], "structure": {"cell": {"a": 6.749, "b": 8.266, "c": 10.356, "alpha": 71.68, "beta": 77.03, "gamma": 78.11}, "sites": [["C", "2i", 0.01, 0.1353, 0.2512], ["C", "2i", 0.2204, 0.6267, 0.4463], ["C", "2i", 0.2237, 0.6311, 0.3109], ["C", "2i", 0.2464, 0.331, 0.0993], ["C", "2i", 0.258, 0.3378, 0.9578], ["C", "2i", 0.2652, 0.1783, 0.9166], ["C", "2i", 0.2582, 0.478, 0.1332], ["C", "2i", 0.2612, 0.4778, 0.2734], ["C", "2i", 0.2544, 0.4706, 0.5465], ["C", "2i", 0.2953, 0.3167, 0.5112], ["C", "2i", 0.3007, 0.3221, 0.3754], ["H", "2i", -0.0054, 0.986, 0.6679], ["H", "2i", 0.0445, 0.8747, 0.837], ["H", "2i", 0.0917, 0.7617, 0.7114], ["H", "2i", 0.1213, 0.1848, 0.8819], ["H", "2i", 0.193, 0.7463, 0.4736], ["H", "2i", 0.1958, 0.7526, 0.2331], ["H", "2i", 0.2527, 0.4696, 0.6518], ["H", "2i", 0.2692, 0.6022, 0.9473], ["H", "2i", 0.2884, 0.0604, 0.9995], ["H", "2i", 0.3252, 0.1936, 0.5867], ["H", "2i", 0.3886, 0.1755, 0.8285], ["O", "2i", 0.2652, 0.4792, 0.8659], ["O", "2i", 0.2709, 0.6271, 0.0379], ["O", "2i", 0.3029, 0.9912, 0.4363], ["O", "2i", 0.4226, 0.8769, 0.7466], ["N", "2i", 0.2234, 0.172, 0.2045], ["S", "2i", 0.3675, 0.1333, 0.3229]], "relaxed_in": "r²SCAN+rVV10", "before_relaxation": {"source": "a measured one from the Crystallography Open Database", "space_group": "P-1", "cell": {"a": 6.852, "b": 8.322, "c": 10.488, "alpha": 72.13, "beta": 77.96, "gamma": 80.04}, "sites": [["C", "2i", 0.0024, 0.1379, 0.2563], ["C", "2i", 0.2228, 0.622, 0.4417], ["C", "2i", 0.2229, 0.6264, 0.308], ["C", "2i", 0.2396, 0.3288, 0.099], ["C", "2i", 0.2507, 0.3316, 0.959], ["C", "2i", 0.2518, 0.1701, 0.9233], ["C", "2i", 0.2558, 0.4738, 0.1315], ["C", "2i", 0.2593, 0.475, 0.2709], ["C", "2i", 0.2595, 0.4692, 0.5393], ["C", "2i", 0.2992, 0.3169, 0.5041], ["C", "2i", 0.3007, 0.3222, 0.3704], ["H", "2i", 0.0022, 0.9702, 0.6721], ["H", "2i", 0.0598, 0.8679, 0.8181], ["H", "2i", 0.071, 0.7699, 0.7067], ["H", "2i", 0.1136, 0.1532, 0.9236], ["H", "2i", 0.1973, 0.7252, 0.4665], ["H", "2i", 0.1983, 0.732, 0.2422], ["H", "2i", 0.2575, 0.4684, 0.6304], ["H", "2i", 0.2785, 0.611, 0.9608], ["H", "2i", 0.3113, 0.074, 0.9902], ["H", "2i", 0.3246, 0.2117, 0.5702], ["H", "2i", 0.331, 0.1775, 0.8328], ["O", "2i", 0.2615, 0.469, 0.8671], ["O", "2i", 0.2731, 0.6231, 0.0381], ["O", "2i", 0.301, 0.9941, 0.4294], ["O", "2i", 0.4354, 0.8702, 0.7521], ["N", "2i", 0.2149, 0.1708, 0.2041], ["S", "2i", 0.3615, 0.1357, 0.3179]]}}, "values": {"formation_energy_eV_per_atom": -0.268, "energy_above_hull_meV_per_atom": 251, "cohesive_energy_eV_per_atom": 4.9, "band_gap_eV": 2.48, "gap_is_direct": false, "least_direct_gap_eV": 2.52, "density_g_per_cm3": 1.59, "volume_Å3_per_atom": 9.44, "magnetic_order": "none", "covalent_groups_of_non_metals_per_formula_unit": {"C11H11NO4S": 1}, "dimensions_of_bonding": 0, "is_polar": false, "nearest_neighbours_Å": {"H–O": 1.03, "C–H": 1.08, "C–O": 1.26, "C–C": 1.39, "C–N": 1.43, "O–S": 1.44}, "neighbours": {"C1": "3 H at 1.09 Å and 1 N at 1.47 Å", "C2, C3, C9 and C10": "1 H at 1.08 to 1.09 Å and 2 C at 1.39 to 1.40 Å (C–C–C 119 to 121°)", "C4": "2 C at 1.39 and 1.43 Å and 1 N at 1.43 Å", "C5 and C7": "1 O at 1.26 to 1.32 Å and 2 C at 1.39 to 1.50 Å", "C6": "3 H at 1.09 Å and 1 C at 1.50 Å", "C8": "3 C (2 at 1.40 and 1 at 1.46 Å)", "C11": "2 C at 1.39 and 1.40 Å (122° apart) and 1 S at 1.75 Å", "H1, H2, H3, H4, H5, H6, H7, H9, H10 and H11": "1 C at 1.08 to 1.09 Å", "H8": "1 O at 1.03 Å, facing 1 O at 1.52 Å (O–H···O 151°)", "O1": "1 C at 1.26 Å", "O2": "1 H at 1.03 Å and 1 C at 1.32 Å", "O3 and O4": "1 S at 1.44 Å", "N": "2 C at 1.43 and 1.47 Å (115° apart) and 1 S at 1.65 Å", "S": "2 O at 1.44 Å (120° apart), 1 N at 1.65 Å and 1 C at 1.75 Å"}, "lowest_mixture_of_other_formulas": [{"formula": "C", "share_of_atoms": 0.387}, {"formula": "H2O", "space_group": "R-3", "share_of_atoms": 0.357, "formation_energy_eV_per_atom": -1.067, "structure_is_from": "the Materials Project"}, {"formula": "(NH4)2CO3·H2O", "space_group": "Pnma", "share_of_atoms": 0.101, "formation_energy_eV_per_atom": -0.855, "structure_is_from": "OQMD"}, {"formula": "(NH4)2S5", "space_group": "P2_1/c", "share_of_atoms": 0.089, "formation_energy_eV_per_atom": -0.3, "structure_is_from": "the Materials Project"}, {"formula": "(NH4)2S", "space_group": "Fm-3m", "share_of_atoms": 0.066, "formation_energy_eV_per_atom": -0.377, "structure_is_from": "OQMD"}], "energy_above_that_mixture_meV_per_atom": 251}, "measured": ["Measured at 120 K: a = 6.852 Å, b = 8.322 Å, c = 10.488 Å, α = 72.13°, β = 77.96° and γ = 80.04° (Ahmad et al., Acta Crystallographica E, 2008; COD 2218220). The relaxed volume is 4.4% smaller. In the measured cell, the relaxed fractional coordinates put every atom but H within 0.13 Å of its measured place, and every H within 0.44 Å. A measured place of H is often rough, above all where it was found with X-rays, which hardly see H and put it too near the atom that it is bonded to."], "notes_on_the_results": {"notes": ["DFT reaches this structure both by itself and after a learned potential has taken the relaxation's first steps. No distortion of lower symmetry was looked for, except any that an order of spins or orbitals brings, so the crystal may be unstable against one.", "The strongest bonds, judged by their lengths, form separate C₁₁H₁₁O₄NS groups, and the shortest contact between those is H–O at 2.19 Å. Between atoms other than H it is C–O at 2.94 Å.", "No moments survive from a start with parallel spins.", "The band gap is indirect, from the zone-boundary point k = (0, 0.5, 0) to the zone-boundary point k = (0.5, 0.5, 0). The least direct gap lies at a point near k = (0.1, 0.47, −0.08). Here k is in the reciprocal axes of the conventional cell."]}, "run_times": {"relaxation_and_ground_state": ["The learned potential PET-MAD, first guess at the structure, which DFT may not use (56 atoms): 67 s on 4 vCPUs (AMD EPYC).", "r²SCAN+rVV10 single point, 2 runs (56 atoms, 18 k-points, spin-polarised): 14 to 16 s each on 16 vCPUs (AMD EPYC).", "r²SCAN+rVV10 relaxation, 3 runs (56 atoms): from 23 s (90 k-points, 2 steps) to 45 s (18 k-points, 17 steps) on 16 vCPUs (AMD EPYC), summing to 93 s.", "r²SCAN+rVV10 single point with band energies, 3 runs (56 atoms, 18 k-points): from 11 s (bands at 15 k-points) to 31 s (bands at 94 k-points) on 16 vCPUs (AMD EPYC), summing to 61 s.", "Together these used 54 vCPU-minutes."]}}